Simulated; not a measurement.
{"formula": "ScRuGe", "space_group": "Pnma", "property": "electric field gradients and quadrupole couplings", "method": {"name": "r²SCAN", "program": "dft", "known_error": "In our tests on 74 crystals, 83 quadrupole couplings of various elements lay typically 10% from the measured ones, and within 25% four times in five, though small ones can be far off."}, "notes": ["The gradients are for atoms at rest. Vzz is the tensor's principal value of largest size. A coupling is the size of eQVzz/h, for the isotope's tabulated quadrupole moment Q (Stone, IAEA, INDC(NDS)-0833, 2021)."], "caution": "Some of these results are doubtful; see the notes after them.", "values": {"sites": {"Sc": {"Vzz_1e21_V_per_m2": -1.68, "asymmetry": 0.27, "Vzz_axis": "at 14° to its shortest bond (to Ru)", "isotope": "45Sc", "quadrupole_coupling_size_MHz": 8.96, "highest_NQR_line_MHz": 1.91}, "Ru": {"Vzz_1e21_V_per_m2": 3.39, "asymmetry": 0.31, "isotope": "101Ru", "quadrupole_coupling_size_MHz": 37.7, "highest_NQR_line_MHz": 11.1}, "Ge": {"Vzz_1e21_V_per_m2": 6.54, "asymmetry": 0.13, "isotope": "73Ge", "quadrupole_coupling_size_MHz": 31.0, "highest_NQR_line_MHz": 5.16}}}, "structure": {"cell": {"a": 6.686, "b": 4.243, "c": 7.081}, "sites": [["Sc", "4c", 0.0072, 0.25, 0.1923], ["Ru", "4c", 0.3433, 0.25, 0.9424], ["Ge", "4c", 0.2123, 0.25, 0.6118]], "relaxed_in": "r²SCAN", "starting_structure": "a calculated one from the Alexandria database"}, "ground_state": {"method": "r²SCAN", "program": "dft", "energy_above_hull_meV_per_atom": 77, "magnetic_order": "none"}, "notes_on_the_results": {"notes": ["At Ru and Ge, a coarser mesh of k-points may change the gradient by up to a quarter, or by 0.04 × 10²¹ V/m² where it is small.", "The remaining notes are on the crystal's structure and ground state.", "The crystal lies 77 meV per atom above another structure of this formula, one from the Materials Project in space group P-62m."]}, "run_times": {"this_property": ["r²SCAN single point with electric field gradients, 2 runs (12 atoms): 20 s (450 k-points) and 39 s (924 k-points) on 16 vCPUs (Intel Xeon)."]}}